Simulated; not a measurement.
{"material": "amorphous Si₄₉Al₂₅B₁₄Ti₁₂ oxide", "family": "silicate glasses and oxynitrides", "design": {"base": "Si", "second": "Al", "second_percent": 25, "third": "Ti", "third_percent": 12, "fourth": "B", "fourth_percent": 14, "nitrogen": 0}, "nominal_atomic_percent": {"Al": 8.91, "B": 4.99, "O": 64.35, "Si": 17.47, "Ti": 4.28}, "method": "One cell of this glass, which learned potentials quenched from the melt and DFT then relaxed. One cell's values scatter about the glass's. Springs kept the hot anions from pairing. So fast a quench leaves more disorder than a real glass has, and the composition may really crystallise or unmix. VASP then calculated the cells in r²SCAN+rVV10 at one k-point, without spin. A cell counts as relaxed if no force is over 0.15 eV/Å. A learned potential proposes how the ions follow a strain or a field, and directions in which it slides are pinned. That can leave one cell's modulus a fifth too high. The moduli are Voigt's averages, an upper bound. Neighbours are counted within 1.32 times the cation's usual distance to its three nearest anions, and their means are over the cations. The mean bond length averages each kind of bond's median. The formation energy is from the elements' crystals and molecules, whose runs had their own cutoff and k-meshes, with no correction. The electrons' responses are plain r²SCAN's. The spectrum is of independent electrons on a finer mesh, with the empty bands raised by HSE06's shift. Tauc's line is fitted where α is 30,000 to 100,000 per cm, and no gap is given where it ends well below the cells' lowest transitions. The index is at 633 nm, from ε∞ in a finite field, with that spectrum's dispersion.", "check_against_measurements": {"summary": "Against measurements on dense films and bulk glasses of oxides and oxynitrides, this method's mean error, and its root-mean-square error in a change, were: density 1% low and 5% (45 cases); Young's modulus 18% low and 21% (29 cases); index 1% high and 3% (34 cases); dielectric constant κ 3% low and 37% (76 cases); Tauc gap 13% low and 23% (31 cases, and 1 with no value). Over amorphous materials of all sorts, they were 1% high and 2% for 50 bond lengths, and 1% high and 13% for 53 coordination numbers. No formation energy or thermal conductivity was compared.", "properties": {"density": {"bar": "met", "least_change_taken_as_resolved": "12%"}, "Young's modulus": {"bar": "missed, with an error in a change of 21% (23% among films), against a bar of 11% and 64% for predicting no change", "least_change_taken_as_resolved": "26%"}, "refractive index": {"bar": "missed, with an error in a change of 4.1% among films, against a bar of 3.5% and 19% for predicting no change", "least_change_taken_as_resolved": "7%"}, "dielectric constant κ": {"bar": "missed, with an error in a change of 37% (45% among films), against a bar of 15% and 90% for predicting no change", "least_change_taken_as_resolved": "57%"}, "Tauc gap": {"bar": "missed, with an error in a change of 23%, against a bar of 9% and 39% for predicting no change", "least_change_taken_as_resolved": "26%"}, "mean bond length": {"bar": "missed, with an error in a change of 2.7% among films, against a bar of 2% and 22% for predicting no change", "least_change_taken_as_resolved": "4%"}, "mean coordination number": {"bar": "missed, with an error in a change of 13% (15% among films), against a bar of 10% and 69% for predicting no change", "least_change_taken_as_resolved": "17%"}}}, "atoms_in_the_cell": {"Al": 9, "B": 5, "O": 63, "Si": 17, "Ti": 4}, "density_g_per_cm3": 2.207, "youngs_modulus_gpa": 49.379, "mean_coordination": 3.886, "mean_bond_length_angstrom": 1.652, "formation_energy_ev_per_atom": -2.972, "static_dielectric_constant": 4.412, "refractive_index": 1.527, "tauc_gap_ev": 4.862, "bulk_modulus_gpa": 37.364, "shear_modulus_gpa": 19.293, "electronic_dielectric_constant": 2.29, "hse06_gap_between_levels_at_gamma_ev": 4.583, "failures": [], "structure_from_the_learned_potential": {"cubic_cell_side_angstrom": 11.399, "positions_angstrom": {"Al": [[6.392, 6.739, 0.298], [5.777, 4.754, 5.87], [9.442, 7.956, 5.514], [5.607, 7.163, 3.455], [7.181, 2.533, 9.856], [10.021, 11.087, 4.426], [9.784, 2.677, 9.394], [0.276, 10.094, 10.914], [6.244, 4.71, 2.91]], "B": [[3.453, 9.084, 3.762], [11.098, 4.377, 2.449], [3.898, 7.2, 10.41], [2.788, 2.583, 9.063], [9.168, 6.88, 0.491]], "O": [[5.929, 2.593, 11.002], [0.402, 2.898, 6.397], [6.574, 1.467, 8.632], [8.015, 7.485, 0.316], [4.449, 0.909, 6.197], [0.093, 5.531, 3.026], [5.122, 3.589, 2.285], [4.956, 7.54, 11.165], [11.116, 4.202, 1.093], [6.568, 1.42, 2.307], [8.439, 0.017, 1.036], [6.406, 10.369, 5.539], [1.707, 10.702, 9.956], [6.838, 5.388, 10.659], [0.692, 8.061, 2.715], [2.48, 9.821, 3.215], [5.576, 5.605, 4.314], [1.198, 7.148, 8.411], [0.797, 5.95, 10.743], [7.276, 5.257, 6.563], [3.757, 9.427, 5.191], [4.713, 0.367, 10.199], [7.179, 10.382, 3.051], [0.825, 10.241, 1.135], [10.979, 3.727, 9.976], [8.927, 9.709, 4.907], [4.163, 1.429, 1.145], [2.968, 10.114, 7.384], [3.343, 2.678, 10.319], [3.823, 7.678, 7.156], [8.318, 3.804, 9.343], [10.611, 7.345, 6.617], [10.145, 7.036, 1.369], [1.293, 5.583, 6.346], [9.803, 7.313, 3.961], [5.698, 3.093, 5.367], [2.766, 1.325, 8.479], [8.506, 6.344, 8.643], [10.014, 1.821, 7.98], [3.979, 6.249, 9.397], [4.161, 8.096, 3.244], [7.362, 10.852, 10.114], [6.162, 6.256, 1.988], [1.506, 8.206, 6.009], [9.489, 5.692, 10.961], [2.317, 3.64, 8.393], [10.617, 3.336, 3.19], [6.092, 7.05, 8.079], [8.702, 1.675, 10.443], [7.818, 3.995, 3.241], [8.03, 7.838, 6.493], [9.262, 2.888, 5.652], [3.046, 3.068, 5.511], [10.566, 0.617, 5.732], [6.85, 8.114, 4.138], [0.108, 8.454, 10.411], [4.32, 1.505, 3.735], [4.499, 5.155, 7.009], [2.668, 7.804, 10.568], [11.293, 10.414, 3.555], [5.371, 10.483, 8.218], [10.147, 10.876, 10.513], [8.888, 0.904, 3.492]], "Si": [[4.522, 1.84, 11.039], [4.593, 6.464, 7.926], [4.376, 2.219, 5.195], [1.187, 7.366, 10.016], [8.722, 0.052, 10.851], [10.431, 2.026, 6.456], [2.904, 8.765, 6.47], [0.949, 9.673, 2.612], [7.497, 6.629, 7.365], [8.197, 5.371, 9.851], [10.876, 7.03, 2.838], [7.326, 9.577, 4.448], [7.731, 0.338, 2.425], [0.727, 7.013, 6.867], [6.127, 0.065, 9.257], [5.042, 2.009, 2.384], [11.066, 4.889, 11.049]], "Ti": [[9.025, 2.887, 3.888], [4.888, 10.649, 6.408], [3.083, 11.06, 9.02], [1.862, 3.885, 6.629]]}}, "structure_relaxed_by_dft": {"cubic_cell_side_angstrom": 11.41, "positions_angstrom": {"Al": [[6.395, 6.749, 0.304], [5.808, 4.759, 5.873], [9.446, 7.983, 5.523], [5.607, 7.164, 3.465], [7.189, 2.54, 9.843], [10.023, 11.096, 4.421], [9.794, 2.683, 9.398], [0.28, 10.098, 10.919], [6.265, 4.723, 2.912]], "B": [[3.449, 9.085, 3.777], [11.08, 4.38, 2.471], [3.898, 7.206, 10.418], [2.787, 2.585, 9.06], [9.175, 6.884, 0.494]], "O": [[5.945, 2.588, 11.001], [0.39, 2.91, 6.39], [6.576, 1.469, 8.625], [8.021, 7.489, 0.318], [4.453, 0.916, 6.226], [0.032, 5.533, 3.078], [5.143, 3.595, 2.301], [4.956, 7.539, 11.183], [11.115, 4.235, 1.11], [6.573, 1.413, 2.318], [8.441, 0.032, 1.03], [6.41, 10.394, 5.536], [1.719, 10.713, 9.974], [6.846, 5.399, 10.674], [0.692, 8.053, 2.729], [2.467, 9.82, 3.239], [5.6, 5.608, 4.323], [1.201, 7.157, 8.408], [0.788, 5.957, 10.74], [7.302, 5.281, 6.57], [3.762, 9.446, 5.202], [4.713, 0.372, 10.196], [7.185, 10.373, 3.042], [0.83, 10.221, 1.131], [10.984, 3.723, 10.002], [8.925, 9.729, 4.919], [4.175, 1.437, 1.144], [2.996, 10.11, 7.407], [3.355, 2.678, 10.314], [3.845, 7.675, 7.145], [8.332, 3.814, 9.354], [10.63, 7.345, 6.597], [10.154, 7.03, 1.373], [1.314, 5.595, 6.338], [9.783, 7.372, 3.954], [5.723, 3.091, 5.388], [2.761, 1.325, 8.477], [8.523, 6.36, 8.659], [10.024, 1.83, 7.98], [3.983, 6.263, 9.397], [4.159, 8.092, 3.271], [7.367, 10.868, 10.123], [6.174, 6.269, 1.997], [1.521, 8.217, 6.014], [9.495, 5.695, 10.97], [2.305, 3.643, 8.388], [10.615, 3.311, 3.196], [6.11, 7.06, 8.097], [8.706, 1.675, 10.43], [7.834, 4.001, 3.239], [8.048, 7.868, 6.518], [9.253, 2.882, 5.652], [3.066, 3.082, 5.524], [10.58, 0.623, 5.719], [6.841, 8.118, 4.162], [0.099, 8.462, 10.406], [4.336, 1.511, 3.75], [4.541, 5.153, 7.022], [2.662, 7.807, 10.566], [11.285, 10.41, 3.546], [5.38, 10.485, 8.224], [10.165, 10.891, 10.531], [8.891, 0.886, 3.496]], "Si": [[4.531, 1.846, 11.045], [4.612, 6.467, 7.933], [4.394, 2.222, 5.212], [1.181, 7.372, 10.015], [8.733, 0.058, 10.856], [10.433, 2.03, 6.452], [2.921, 8.77, 6.482], [0.945, 9.667, 2.616], [7.517, 6.649, 7.381], [8.205, 5.38, 9.863], [10.866, 7.043, 2.849], [7.328, 9.585, 4.451], [7.735, 0.328, 2.426], [0.737, 7.018, 6.861], [6.131, 0.066, 9.258], [5.05, 2.014, 2.392], [11.07, 4.896, 11.067]], "Ti": [[9.022, 2.87, 3.888], [4.895, 10.659, 6.412], [3.09, 11.078, 9.034], [1.856, 3.885, 6.626]]}}, "run_times": ["melt and quench on the learned potential PET-MAD-S 1.6 (with VASP's single points, to correct its pressure), 6 runs (98 to 101 atoms): 5,877 to 10,572 s each on 4 vCPUs (AMD EPYC).", "r²SCAN+rVV10 relaxation in VASP, 6 runs (98 to 101 atoms): 360 to 773 s each on 16 vCPUs (AMD EPYC, Intel Xeon).", "r²SCAN response to a field in VASP, 4 runs (98 to 101 atoms): 875 to 1,583 s each on 16 vCPUs (AMD EPYC, Intel Xeon).", "r²SCAN response to a field in VASP (again, by damped steps, as the Born charges had missed their sum rule), 2 runs (98 to 101 atoms): 1,061 to 3,151 s each on 16 vCPUs (AMD EPYC, Intel Xeon).", "r²SCAN+rVV10 force constants in VASP, 4 runs (98 to 101 atoms): 492 to 804 s each on 16 vCPUs (AMD EPYC, Intel Xeon).", "r²SCAN+rVV10 elastic constants in VASP, 6 runs (98 to 101 atoms): 888 to 1,480 s each on 16 vCPUs (AMD EPYC, Intel Xeon).", "HSE06 levels in VASP, 4 runs (98 to 101 atoms): 158 to 290 s each on 16 vCPUs (AMD EPYC, Intel Xeon).", "r²SCAN optical spectrum in VASP, 4 runs (98 to 101 atoms): 523 to 1,262 s each on 16 vCPUs (AMD EPYC, Intel Xeon)."]}